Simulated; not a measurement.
{"formula": "Ru2CrGe", "space_group": "Fm-3m", "property": "Mössbauer parameters", "of": {"nucleus": "99Ru"}, "method": {"name": "r²SCAN", "program": "dft", "known_error": "In our tests its isomer shifts missed 11 measured ones by 0.06 mm/s on average, of a range of 1.9."}, "notes": ["The parameters are for atoms at rest. Velocities are for the γ ray of 89.4 keV. The coupling is eQVzz, for the excited level's tabulated quadrupole moment Q of +231 mb (Stone, IAEA, INDC(NDS)-0833, 2021).", "The hyperfine field rests on the calculated magnetic order, leaves out its orbital and dipolar parts, which can be as large, and isn't given as a value. In our tests on two oxides, with parallel spins, it was 0.9 and 2.9 times the measured one.", "The isomer shift is against Ru metal, from the density at the nucleus by a straight line that is fitted to the measured shifts of 11 sites. Four of those are complex ions, which we calculated in salts of our own choice. We haven't compared this nucleus's calculated couplings with measured ones.", "The gradients are those of the magnetic state, whose order, uneven filling of the orbitals or slight distortion can give a site a gradient or an asymmetry that the structure's symmetry forbids.", "The remaining notes are on the crystal's structure and ground state.", "r²SCAN can choose the wrong magnetic order, or give one to a crystal that really has none."], "caution": "The crystal's structure or ground state is in some doubt; see the notes after the results.", "structure": {"cell": {"a": 5.964}, "sites": [["Ru", "8c", 0.25, 0.25, 0.25], ["Cr", "4a", 0, 0, 0], ["Ge", "4b", 0.5, 0.5, 0.5]], "relaxed_in": "r²SCAN", "starting_structure": "a calculated one from the Materials Project"}, "values": {"sites": {"Ru": {"isomer_shift_mm_per_s": -0.43, "quadrupole_coupling_mm_per_s": -0.01, "Vzz_1e21_V_per_m2": -0.183, "asymmetry": 0.25, "Vzz_axis": "along ⟨100⟩", "contact_hyperfine_field_T": null}}}, "ground_state": {"method": "r²SCAN", "program": "dft", "energy_above_hull_meV_per_atom": 0, "magnetic_order": "antiferromagnetic"}, "notes_on_the_results": {"notes": ["At Ru the calculation gives a contact hyperfine field of zero.", "By Löwdin's projections, Ru's d orbitals hold 7.48 electrons, and dxy + dx²−y² − (dxz + dyz)/2 − dz² is 0.00, with z along the axis of Vzz. These counts move charge from anions to cations, so they compare only between sites with like neighbours, and to about 0.03 electron. A positive imbalance makes Vzz more positive, but uneven p orbitals, which aren't counted, often outweigh it.", "The structure's symmetry would allow no gradient at Ru, but the magnetic order, or a distortion too slight to be shown, breaks that symmetry.", "The remaining notes are on the crystal's structure and ground state.", "Calculated moments can open a gap as narrow as this crystal's in one that is really a metal, as r²SCAN's do in TaSe₂, though a real gap may also be wider."]}, "run_times": {"this_property": ["r²SCAN single point with electric field gradients (16 atoms, 1,024 k-points, spin-polarised): 64 s on 16 vCPUs (AMD EPYC).", "r²SCAN single point (16 atoms, 1,024 k-points, spin-polarised): 70 s on 16 vCPUs (AMD EPYC).", "Together these used 36 vCPU-minutes."]}}